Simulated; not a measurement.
{"formula": "SrScInCl6", "space_group": "P-31c", "property": "spin–orbit splittings at the band edges", "method": {"name": "r²SCAN with spin–orbit coupling", "program": "dft", "known_error": "In our tests on 11 semiconductors with no atom heavier than tellurium, r²SCAN's split-off energies were typically 5% under the measured ones (in Carrier and Wei, arXiv:cond-mat/0403409), while its gaps are usually too narrow, and its spin splittings have had only one test against measurement (Sakano et al., arXiv:1205.3005)."}, "notes": ["The bands, and so the gap, were made self-consistent with spin–orbit coupling, with no atom moved.", "The crystal has an inversion, which with time reversal keeps every level twofold, so no band's spins are split.", "The remaining notes are on the crystal's structure and ground state.", "The gap of a halide in r²SCAN+rVV10 is typically 25 to 35% too narrow, by our tests."], "structure": {"cell": {"a": 7.141, "c": 12.386}, "sites": [["Sr", "2c", "1/3", "2/3", 0.25], ["Sc", "2d", "2/3", "1/3", 0.25], ["In", "2b", 0, 0, 0], ["Cl", "12i", 0.0406, 0.3907, 0.6329]], "relaxed_in": "r²SCAN+rVV10", "starting_structure": "a calculated one from the Alexandria database"}, "values": {"r²SCAN_gap_without_the_coupling_eV": 2.73, "r²SCAN_gap_with_the_coupling_eV": 2.72, "valence_top_at": "Γ", "conduction_bottom_at": "M", "valence_spin_splitting_meV": 0, "valence_spin_splitting_coefficient_α_eV_Å": 0, "conduction_spin_splitting_meV": 0, "conduction_spin_splitting_coefficient_α_eV_Å": 0}, "ground_state": {"method": "r²SCAN+rVV10", "program": "dft", "energy_above_hull_meV_per_atom": 48, "magnetic_order": "none"}, "notes_on_the_results": {"notes": ["Without the coupling, neither edge is a threefold level that lies clear of the other bands, so no split-off energy is given."]}, "run_times": {"this_property": ["r²SCAN single point, 2 runs (18 atoms): 18 s (32 k-points) and 23 s (75 k-points) on 4 vCPUs (Intel Xeon).", "r²SCAN single point with band energies (18 atoms, 32 k-points, bands at 25 k-points): 13 s on 16 vCPUs (Intel Xeon).", "r²SCAN single point with band energies (18 atoms, 32 k-points, bands at 9 k-points): 30 s on 4 vCPUs (Intel Xeon).", "r²SCAN+SOC single point with band energies (18 atoms, 32 k-points, with a search for the band edges over many further k-points): 25 s on 16 vCPUs (Intel Xeon).", "Together these used 15 vCPU-minutes."]}}